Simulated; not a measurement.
{"formula": "Cu2BeSiTe4", "space_group": "I-42m", "property": "Seebeck coefficient against doping and temperature", "of": {"carriers": "electrons"}, "method": {"name": "Boltzmann equation at a constant relaxation time, on HSE06's bands with spin–orbit coupling, as our own script fitted them to its levels and r²SCAN's", "program": "The DFT code and BoltzTraP2 26.3.1", "known_error": "In our tests on 16 doped crystals with gaps under 1 eV in r²SCAN, it missed 66 measured coefficients by 20 μV/K in the median, and nine in ten by under 70."}, "notes": ["BoltzTraP2 interpolated the bands from 181 k-points that symmetry leaves distinct, and misses further points near the edges by about 1 meV.", "Each mass is that of one parabolic band with as many electrons and the same conductivity or Seebeck coefficient. Those are of the electrons alone, and count the undoped crystal's own among them.", "The values without an axis are for grains of all orientations side by side.", "While one sign of carrier conducts, the coefficient depends on how the relaxation time changes with energy, and not on its length. The second set of values has scattering in proportion to the density of states, which in doped crystals missed measurements by more, nearly always falling short, and sometimes had the wrong sign.", "Doping only moves the Fermi level in the static crystal's bands, which is crude at 10²¹ per cm³. Phonon drag and polarons are left out, and whether the crystal can be so doped or so heated isn't calculated.", "The remaining notes are on the crystal's structure and ground state.", "The ground state's two gaps alone don't show whether spin–orbit coupling has inverted the bands.", "r²SCAN+rVV10 puts Cu's and Ag's filled d levels too high, so such a compound's gap is typically 0.6 to 1.1 eV too narrow, and can close.", "With spin–orbit coupling a gap in r²SCAN+rVV10 is usually too narrow, unless the bands are inverted, so it needn't be nearer the real one than the gap without."], "caution": "Some of these results are doubtful; see the notes after them.", "values": {"net_doping_per_cm3": [1e+18, 1e+19, 1e+20, 1e+21], "seebeck_coefficient_microvolt_per_K": {"300 K": [-388, -200, -67, -42], "600 K": [-487, -295, -134, -84], "900 K": [-303, -368, -202, -114]}, "seebeck_coefficient_with_scattering_by_density_of_states_microvolt_per_K": {"300 K": [-332, -149, -25, 19], "600 K": [-418, -226, -59, 12], "900 K": [-234, -276, -101, -5]}, "seebeck_coefficient_by_axis_microvolt_per_K": {"a": {"300 K": [-390, -201, -70, -45], "600 K": [-492, -301, -141, -88], "900 K": [-346, -378, -212, -120]}, "c": {"300 K": [-381, -193, -53, -16], "600 K": [-465, -274, -102, -31], "900 K": [-135, -319, -149, -46]}}, "conductivity_over_relaxation_time_1e18_per_ohm_m_s": {"300 K": [0.099, 0.96, 8.1, 43], "600 K": [0.087, 0.85, 7.4, 43], "900 K": [0.13, 0.72, 6.4, 42]}, "conductivity_over_relaxation_time_by_axis_1e18_per_ohm_m_s": {"a": {"300 K": [0.12, 1.1, 9.9, 60], "600 K": [0.1, 1.0, 9.2, 60], "900 K": [0.15, 0.9, 8.1, 58]}, "c": {"300 K": [0.064, 0.62, 4.6, 10], "600 K": [0.051, 0.5, 3.8, 9.9], "900 K": [0.077, 0.37, 2.9, 9.3]}}, "undoped_seebeck_coefficient_microvolt_per_K": {"300 K": -118, "600 K": -97, "900 K": -49}, "undoped_seebeck_coefficient_with_scattering_by_density_of_states_microvolt_per_K": {"300 K": 280, "600 K": -2, "900 K": -26}, "undoped_seebeck_coefficient_by_axis_microvolt_per_K": {"a": {"300 K": -168, "600 K": -157, "900 K": -111}, "c": {"300 K": 34, "600 K": 85, "900 K": 151}}, "undoped_conductivity_over_relaxation_time_1e18_per_ohm_m_s": {"300 K": 4.5e-06, "600 K": 0.0065, "900 K": 0.1}, "undoped_conductivity_over_relaxation_time_by_axis_1e18_per_ohm_m_s": {"a": {"300 K": 5e-06, "600 K": 0.0074, "900 K": 0.12}, "c": {"300 K": 3.3e-06, "600 K": 0.0048, "900 K": 0.073}}, "undoped_carriers_of_each_sign_per_cm3": {"300 K": 25000000000000.0, "600 K": 4.2e+16, "900 K": 7.7e+17}, "fermi_level_above_the_conduction_band_bottom_eV": {"300 K": [-0.05, 0.02, 0.15, 0.42], "600 K": [-0.16, -0.04, 0.13, 0.4], "900 K": [-0.28, -0.13, 0.08, 0.37]}, "conductivity_mass_in_electron_masses": {"300 K": [0.29, 0.29, 0.35, 0.65], "600 K": [0.33, 0.33, 0.38, 0.65], "900 K": [0.39, 0.4, 0.44, 0.68]}, "seebeck_mass_in_electron_masses": {"300 K": [0.44, 0.44, 0.49, 1.4], "600 K": [0.48, 0.49, 0.56, 1.5], "900 K": [0.6, 0.61, 0.7, 1.4]}, "highest_power_factor_over_relaxation_time_1e10_W_per_m_K2_s": {"300 K": 7.8, "600 K": 30, "900 K": 54}, "doping_at_that_power_factor_per_cm3": {"300 K": 1e+21, "600 K": 1e+21, "900 K": 1e+21}, "seebeck_coefficient_at_that_power_factor_microvolt_per_K": {"300 K": -42, "600 K": -84, "900 K": -114}, "with_a_coefficient_of_at_least_100_microvolt_per_K": {"highest_power_factor_over_relaxation_time_1e10_W_per_m_K2_s": {"300 K": 4.3, "600 K": 16}, "doping_at_that_power_factor_per_cm3": {"300 K": 3e+19, "600 K": 3e+20}, "seebeck_coefficient_at_that_power_factor_microvolt_per_K": {"300 K": -133, "600 K": -100}}, "gap_of_these_bands_eV": 0.64}, "structure": {"cell": {"a": 5.786, "c": 11.838}, "sites": [["Cu", "4d", 0, 0.5, 0.25], ["Be", "2a", 0, 0, 0], ["Si", "2b", 0, 0, 0.5], ["Te", "8i", 0.244, 0.244, 0.1245]], "relaxed_in": "r²SCAN+rVV10", "starting_structure": "a calculated one, made by putting other elements into a structure from the Materials Project or the Crystallography Open Database and relaxing it with the learned potential PET-OMat"}, "ground_state": {"method": "r²SCAN+rVV10", "program": "dft", "energy_above_hull_meV_per_atom": 33, "magnetic_order": "none"}, "notes_on_the_results": {"notes": ["The bands are r²SCAN's, corrected by a fit to HSE06's own levels at 45 k-points. Near the edges the fit misses a point that is left out of it by about 3 meV, on average.", "The bands have a gap of 0.64 eV, against a gap of 0.16 eV in r²SCAN with spin–orbit coupling. HSE06 was made self-consistent on a thin k-mesh, which can widen a narrow gap by about 0.05 eV.", "Within 0.3 eV of their bottom, the conduction bands have minima at the zone-boundary point k = (0.5, 0.5, 0) (2 valleys), at Γ (one valley, 0.23 eV higher) and at the zone-boundary point k = (0, 0, 1) (one valley, 0.30 eV higher). Here k is in the reciprocal axes of the conventional cell. Valleys with a barrier of under 15 meV between them count as one.", "The undoped crystal's own electrons and holes change the coefficient by 10 μV/K or more up to 10¹⁸ per cm³ at 900 K, and the second set's often at heavier doping and lower temperature too. Those values hang on the gap, and on giving electrons and holes the same relaxation time.", "The undoped values hang on the gap, and the coefficient above all on the assumption that electrons and holes have the same relaxation time. At 300 K the two sets disagree even in its sign, so the bands alone don't settle it. At 300 and 600 K they hold only for a perfect crystal, since a real one's defects can outnumber so few carriers. At 300 K the coefficient can be tens of μV/K off, since the sums count no state over 18 kT from the Fermi level.", "The highest power factor is sought among the dopings of 10¹⁷ to 10²¹ per cm³ that give the coefficient the carriers' own sign, and leave the Fermi level within 0.5 eV of the gap. At 300, 600 and 900 K it is still rising at one of those limits. At 300 and 600 K its coefficient is under 100 μV/K in size, so the carriers' own conduction of heat would leave a poor thermoelectric."]}, "run_times": {"this_property": ["r²SCAN single point, 2 runs (8 atoms): 6 s (75 k-points) and 17 s (200 k-points) on 4 vCPUs.", "r²SCAN single point with band energies, 2 runs (8 atoms, 147 k-points): 9 s (bands at 7 k-points) and 18 s (bands at 71 k-points) on 4 vCPUs.", "r²SCAN+SOC single point with band energies, 7 runs (8 atoms, 5×5×5 k-mesh): from 8 s (bands at 7 k-points) to 39 s (bands at 106 k-points) on 16 vCPUs (AMD EPYC), summing to 2.3 min.", "Gaussian-process model of a hybrid's correction to the bands, 3 runs: 1 to 2 s each on 4 vCPUs (AMD EPYC), summing to 4 s.", "HSE06+SOC single point with band energies, 2 runs (8 atoms, 16 k-points, light settings): 2.5 min (bands at 18 k-points) and 3.1 min (bands at 22 k-points) on 16 vCPUs (AMD EPYC).", "BoltzTraP2, band interpolation and Boltzmann transport (8 atoms, 14 bands, 181 irreducible k-points): 8 s on 4 vCPUs (AMD EPYC).", "BoltzTraP2, band interpolation and search for valleys (8 atoms, 14 bands, 181 irreducible k-points): 7 s on 4 vCPUs (AMD EPYC).", "Together these used 2.2 vCPU-hours."]}}